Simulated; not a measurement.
{"formula": "La2CuAg2", "space_group": "Amm2", "property": "orbital make-up of the electronic states", "method": {"name": "r²SCAN, with Löwdin's projections of the states", "program": "our DFT code", "known_error": "In our tests on 61 crystals, our DFT code and VASP agreed within 0.05 eV on a centre and 1 point on a share nine times in ten, but another choice of orbitals often changes a share by 10 to 60% of itself, and typically moves a centre by 0.1 eV, or by 0.3 for an early metal's d and 0.7 for a metal's p."}, "notes": ["Our DFT code projects the states on free atoms' orbitals, made orthogonal by Löwdin's method, and our own script averages over energy, so counts and shares are approximate.", "A shell's centre is the mean energy of the middle 80% of its filled states, over all its element's atoms, and its marks are the means around their 10% and 90% points. Its count includes its share of the bonds, so a formally empty shell has one too.", "Energies are from the Fermi level, and states are counted down to −12 eV, or −17 for La 5d. A shell may have gaps between its marks, so its centre is a mean and needn't be a level. Weight in a distant band can pull a mark far out, and the centre too.", "Densities of states are of both spins, and are converged to about 5%, except beside narrow peaks and in dips. Those at the Fermi level are averaged over about 0.1 eV, so beside a steep edge they take in its tail.", "The rest of the states lies in shells that aren't named, such as most elements' outer s, or in no orbital, as between the atoms. Most metals' empty p shells aren't projected on, so their neighbours' counts and shares take in part of that weight.", "The d shell of La is wide enough to take in part of the neighbours' states, so its weight in the filled states and at the Fermi level can be too high.", "The f shell of La is empty in the free atom, so its count is mixed in from other states, and its weight in the filled states and at the Fermi level depends much on the projection."], "structure": {"cell": {"a": 3.881, "b": 4.306, "c": 14.748}, "sites": [["La", "2a", 0, 0, 0], ["La", "2a", 0, 0, 0.2448], ["Cu", "2b", 0.5, 0, 0.427], ["Ag", "2b", 0.5, 0, 0.619], ["Ag", "2b", 0.5, 0, 0.8238]], "relaxed_in": "r²SCAN", "starting_structure": "a calculated one from the Alexandria database"}, "values": {"filled_shells": {"La 5d": {"electrons_per_atom": 2.3, "centre_eV": -1.91, "lower_mark_eV": -5.0, "upper_mark_eV": -0.2}, "La 4f": {"electrons_per_atom": 0.1, "centre_eV": -1.77, "lower_mark_eV": -5.3, "upper_mark_eV": -0.1}, "Cu 3d": {"electrons_per_atom": 9.7, "centre_eV": -3.08, "lower_mark_eV": -3.7, "upper_mark_eV": -2.7}, "Ag 4d": {"electrons_per_atom": 9.7, "centre_eV": -5.23, "lower_mark_eV": -5.8, "upper_mark_eV": -4.5}}, "states_at_the_fermi_level_per_eV_per_atom": 0.64, "mean_states_per_eV_per_atom_in_ranges_from_the_fermi_level": {"−1.5 to 0 eV": 0.52, "−0.3 to 0 eV": 0.63, "0 to 0.3 eV": 0.74, "0 to 1.5 eV": 1.09}, "shares_at_the_fermi_level_percent": {"La 5d": 65, "La 4f": 7, "Ag 4d": 3, "Cu 3d": 2, "the rest": 23}, "states_at_the_fermi_level_per_eV_per_atom_of_its_element": {"La 5d": 1.03, "La 4f": 0.12, "Cu 3d": 0.061, "Ag 4d": 0.045}}, "ground_state": {"method": "r²SCAN", "program": "our DFT code", "energy_above_hull_meV_per_atom": 33, "magnetic_order": "none"}, "notes_on_the_results": {"notes": ["Within 1.5 eV of the Fermi level the density of states, per eV and atom and averaged over about 0.1 eV, is highest (1.96) at the upper end of that range. Within 1.5 eV of the Fermi level it is lowest (0.26) at −1.25 eV."]}, "run_times": {"this_property": ["Our DFT code, r²SCAN single point with density of states (5 atoms, 9×9×9 k-mesh, 4,352-point k-mesh for the density of states): 35 s on 16 vCPUs (AMD EPYC)."]}}